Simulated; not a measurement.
{"formula": "SrTcO3", "space_group": "Pnma", "property": "infrared spectrum", "method": {"name": "r²SCAN, from the harmonic vibrations at Γ and the Born charges, with those charges from Berry phases, and with the electronic permittivity in HSE06", "program": "dft", "known_error": "In our tests of r²SCAN on 200 measured infrared and Raman lines of 41 crystals, half of the frequencies were within 1.6% and nine in ten within 7%, soft ones worst, but no intensity was compared with a measurement; none of those tests was on a magnet."}, "notes": ["In our tests HSE06's electronic permittivity was 5% below the measured one in MnO, and 7 to 25% below PBEsol+U's in four oxides.", "By symmetry, the optical modes are 7Ag + 5B1g + 7B2g + 5B3g, seen in Raman spectra alone; 9B1u + 7B2u + 9B3u, seen in infrared spectra alone; and 8Au, seen in neither.", "Only a few kinds of bond are examined in naming a mode's motion, so it may also stretch others.", "The lines are at their harmonic, transverse frequencies. Stability away from Γ wasn't calculated. Intensities are areas, averaged over directions and for a mole of the formula as it's written. A relative one has the largest as 100, and is null where symmetry forbids the line. Brackets give the direction of the field that is absorbed. Only the main shares of the kinetic energy are given.", "The remaining notes are on the crystal's structure and ground state.", "r²SCAN can choose the wrong magnetic order, or give one to a crystal that really has none."], "caution": "Some of these results are doubtful; see the notes after them.", "values": {"infrared_active_lines": 25, "strongest_line_cm-1": 544, "its_intensity_km_per_mol": 1705, "total_intensity_km_per_mol": 8046, "highest_polar_longitudinal_frequency_cm-1": 779, "lines": [{"frequency_cm-1": 73, "symmetry": "Ag", "relative_intensity": null, "raman_active": true, "kinetic_energy": "Sr 56%, O 44%"}, {"frequency_cm-1": 84, "symmetry": "B2g", "relative_intensity": null, "raman_active": true, "kinetic_energy": "O 84%, Sr 16%"}, {"frequency_cm-1": 94, "symmetry": "B1g", "relative_intensity": null, "raman_active": true, "kinetic_energy": "O 91%"}, {"frequency_cm-1": 96, "symmetry": "Au", "relative_intensity": null, "raman_active": false, "kinetic_energy": "Sr 87%"}, {"frequency_cm-1": 111, "symmetry": "Ag", "relative_intensity": null, "raman_active": true, "kinetic_energy": "Sr 51%, O 49%"}, {"frequency_cm-1": 112, "symmetry": "B1u (∥ c)", "relative_intensity": 0, "raman_active": false, "kinetic_energy": "Sr 88%"}, {"frequency_cm-1": 114, "symmetry": "B2g", "relative_intensity": null, "raman_active": true, "kinetic_energy": "Sr 91%"}, {"frequency_cm-1": 120, "symmetry": "B3u (∥ a)", "relative_intensity": 2, "raman_active": false, "kinetic_energy": "Sr 82%"}, {"frequency_cm-1": 140, "symmetry": "B3g", "relative_intensity": null, "raman_active": true, "kinetic_energy": "Sr 99%"}, {"frequency_cm-1": 141, "symmetry": "B2u (∥ b)", "relative_intensity": 3, "raman_active": false, "kinetic_energy": "Tc 55%, O 25%, Sr 20%"}, {"frequency_cm-1": 143, "symmetry": "B2g", "relative_intensity": null, "raman_active": true, "kinetic_energy": "Sr 91%"}, {"frequency_cm-1": 143, "symmetry": "B3u (∥ a)", "relative_intensity": 6, "raman_active": false, "kinetic_energy": "Sr 66%, Tc 22%"}, {"frequency_cm-1": 147, "symmetry": "Au", "relative_intensity": null, "raman_active": false, "kinetic_energy": "Tc 68%, O 21%"}, {"frequency_cm-1": 148, "symmetry": "B2u (∥ b)", "relative_intensity": 4, "raman_active": false, "kinetic_energy": "Tc 45%, Sr 42%"}, {"frequency_cm-1": 157, "symmetry": "B1u (∥ c)", "relative_intensity": 5, "raman_active": false, "kinetic_energy": "Sr 62%, Tc 27%"}, {"frequency_cm-1": 159, "symmetry": "Ag", "relative_intensity": null, "raman_active": true, "kinetic_energy": "Sr 84%, O 16%"}, {"frequency_cm-1": 173, "symmetry": "B1g", "relative_intensity": null, "raman_active": true, "kinetic_energy": "Sr 84%, O 16%"}, {"frequency_cm-1": 191, "symmetry": "Au", "relative_intensity": null, "raman_active": false, "kinetic_energy": "Tc 92%"}, {"frequency_cm-1": 199, "symmetry": "Ag", "relative_intensity": null, "raman_active": true, "kinetic_energy": "O 90%"}, {"frequency_cm-1": 232, "symmetry": "B3u (∥ a)", "relative_intensity": 0, "raman_active": false, "kinetic_energy": "Tc 67%, O 33%"}, {"frequency_cm-1": 244, "symmetry": "B1u (∥ c)", "relative_intensity": 0, "raman_active": false, "kinetic_energy": "O 51%, Tc 43%"}, {"frequency_cm-1": 248, "symmetry": "Ag", "relative_intensity": null, "raman_active": true, "kinetic_energy": "O 100%"}, {"frequency_cm-1": 275, "symmetry": "B3u (∥ a)", "relative_intensity": 0, "raman_active": false, "kinetic_energy": "O 51%, Tc 42%"}, {"frequency_cm-1": 276, "symmetry": "B3g", "relative_intensity": null, "raman_active": true, "kinetic_energy": "O 99%"}, {"frequency_cm-1": 284, "symmetry": "B3u (∥ a)", "relative_intensity": 0, "raman_active": false, "kinetic_energy": "O 76%, Tc 18%"}, {"frequency_cm-1": 287, "symmetry": "Au", "relative_intensity": null, "raman_active": false, "kinetic_energy": "O 92%"}, {"frequency_cm-1": 288, "symmetry": "B1g", "relative_intensity": null, "raman_active": true, "kinetic_energy": "O 94%"}, {"frequency_cm-1": 300, "symmetry": "B2g", "relative_intensity": null, "raman_active": true, "kinetic_energy": "O 98%"}, {"frequency_cm-1": 301, "symmetry": "B1u (∥ c)", "relative_intensity": 4, "raman_active": false, "kinetic_energy": "Tc 55%, O 45%"}, {"frequency_cm-1": 301, "symmetry": "Au", "relative_intensity": null, "raman_active": false, "kinetic_energy": "Tc 96%"}, {"frequency_cm-1": 303, "symmetry": "B2u (∥ b)", "relative_intensity": 0, "raman_active": false, "kinetic_energy": "Tc 100%"}, {"frequency_cm-1": 305, "symmetry": "B1u (∥ c)", "relative_intensity": 2, "raman_active": false, "kinetic_energy": "Tc 50%, O 49%"}, {"frequency_cm-1": 315, "symmetry": "B2u (∥ b)", "relative_intensity": 20, "raman_active": false, "kinetic_energy": "O 74%, Tc 26%"}, {"frequency_cm-1": 324, "symmetry": "B3u (∥ a)", "relative_intensity": 46, "raman_active": false, "kinetic_energy": "O 71%, Tc 29%"}, {"frequency_cm-1": 331, "symmetry": "B2u (∥ b)", "relative_intensity": 34, "raman_active": false, "kinetic_energy": "O 79%, Tc 21%"}, {"frequency_cm-1": 331, "symmetry": "Au", "relative_intensity": null, "raman_active": false, "kinetic_energy": "O 83%, Tc 16%"}, {"frequency_cm-1": 332, "symmetry": "B1u (∥ c)", "relative_intensity": 18, "raman_active": false, "kinetic_energy": "O 87%"}, {"frequency_cm-1": 338, "symmetry": "B1u (∥ c)", "relative_intensity": 37, "raman_active": false, "kinetic_energy": "O 83%, Tc 16%"}, {"frequency_cm-1": 372, "symmetry": "B1u (∥ c)", "relative_intensity": 0, "raman_active": false, "kinetic_energy": "O 56%, Tc 39%"}, {"frequency_cm-1": 373, "symmetry": "B2g", "relative_intensity": null, "raman_active": true, "kinetic_energy": "O 100%"}, {"frequency_cm-1": 383, "symmetry": "B3g", "relative_intensity": null, "raman_active": true, "kinetic_energy": "O 100%"}, {"frequency_cm-1": 386, "symmetry": "B3u (∥ a)", "relative_intensity": 0, "raman_active": false, "kinetic_energy": "O 67%, Tc 31%"}, {"frequency_cm-1": 388, "symmetry": "Ag", "relative_intensity": null, "raman_active": true, "kinetic_energy": "O 100%"}, {"frequency_cm-1": 416, "symmetry": "B2g", "relative_intensity": null, "raman_active": true, "kinetic_energy": "O 100%"}, {"frequency_cm-1": 445, "symmetry": "B3u (∥ a)", "relative_intensity": 0, "raman_active": false, "kinetic_energy": "O 70%, Tc 30%"}, {"frequency_cm-1": 532, "symmetry": "Au", "relative_intensity": null, "raman_active": false, "kinetic_energy": "O 92%", "motion": "stretches Tc–O"}, {"frequency_cm-1": 534, "symmetry": "B2u (∥ b)", "relative_intensity": 3, "raman_active": false, "kinetic_energy": "O 93%", "motion": "stretches Tc–O"}, {"frequency_cm-1": 544, "symmetry": "B3u (∥ a)", "relative_intensity": 100, "raman_active": false, "kinetic_energy": "O 95%", "motion": "stretches Tc–O"}, {"frequency_cm-1": 547, "symmetry": "Au", "relative_intensity": null, "raman_active": false, "kinetic_energy": "O 94%", "motion": "stretches Tc–O"}, {"frequency_cm-1": 550, "symmetry": "B2u (∥ b)", "relative_intensity": 93, "raman_active": false, "kinetic_energy": "O 95%", "motion": "stretches Tc–O"}, {"frequency_cm-1": 557, "symmetry": "B1u (∥ c)", "relative_intensity": 91, "raman_active": false, "kinetic_energy": "O 95%", "motion": "stretches Tc–O"}, {"frequency_cm-1": 686, "symmetry": "B1g", "relative_intensity": null, "raman_active": true, "kinetic_energy": "O 100%", "motion": "stretches Tc–O"}, {"frequency_cm-1": 686, "symmetry": "B3g", "relative_intensity": null, "raman_active": true, "kinetic_energy": "O 100%", "motion": "stretches Tc–O"}, {"frequency_cm-1": 689, "symmetry": "Ag", "relative_intensity": null, "raman_active": true, "kinetic_energy": "O 100%", "motion": "stretches Tc–O"}, {"frequency_cm-1": 754, "symmetry": "B1g", "relative_intensity": null, "raman_active": true, "kinetic_energy": "O 100%", "motion": "stretches Tc–O"}, {"frequency_cm-1": 769, "symmetry": "B2g", "relative_intensity": null, "raman_active": true, "kinetic_energy": "O 100%", "motion": "stretches Tc–O"}, {"frequency_cm-1": 780, "symmetry": "B3g", "relative_intensity": null, "raman_active": true, "kinetic_energy": "O 100%", "motion": "stretches Tc–O"}]}, "structure": {"cell": {"a": 5.58, "b": 7.903, "c": 5.611}, "sites": [["Sr", "4c", 0.0148, 0.25, 0.4976], ["Tc", "4a", 0, 0, 0], ["O", "4c", 0.4962, 0.25, 0.5498], ["O", "8d", 0.2283, 0.5258, 0.7284]], "relaxed_in": "r²SCAN", "starting_structure": "a calculated one from the Materials Project"}, "ground_state": {"method": "r²SCAN", "program": "dft", "energy_above_hull_meV_per_atom": 0, "magnetic_order": "antiferromagnetic"}, "notes_on_the_results": {"notes": ["The second strongest line, at 550 cm⁻¹, is 93% as strong as the strongest, so a small error could make them change places.", "The Born charges, as means over directions and each element's atoms, are 2.59 for Sr, 6.23 for Tc and −2.94 for O. A line's dipole needn't follow from the mean Born charges, since their principal values run from −5.58 to −1.55 for O.", "The remaining notes are on the crystal's structure and ground state.", "Without a U, the gap in r²SCAN of a compound with moments on an open d shell can be several times too narrow."]}, "run_times": {"this_property": ["r²SCAN finite-difference Γ-point phonons with their ground state (20 atoms, 96 k-points, spin-polarised): 6.4 min on 16 vCPUs (AMD EPYC).", "r²SCAN single point with Berry-phase polarisation, 18 runs (20 atoms, 245 k-points, spin-polarised): 20 s to 1.9 min each on 16 vCPUs, summing to 16 min.", "HSE06 single point (20 atoms, 36 k-points, spin-polarised): 43 s on 16 vCPUs (AMD EPYC).", "HSE06 DFPT permittivity and Born charges with their ground state (20 atoms, 36 k-points, further k-points of its own for the field's response, spin-polarised): 9.1 min on 32 vCPUs (AMD EPYC).", "Together these used 11 vCPU-hours."]}}